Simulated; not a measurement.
{"formula": "MgHgO2", "space_group": "C2/c", "property": "large polarons", "method": {"name": "r²SCAN, by Fröhlich's model and Feynman's solution of it, from the band masses, the Born charges and the vibrations at Γ", "program": "dft", "known_error": "In our tests on six simple semiconductors and halides, the electrons' coupling lay within 20% of the value that follows from measurements in five (listed by Devreese, arXiv:cond-mat/0004497) and was half of it in CuCl (whose measured phonon we took from memory), and holes, edges of d or f bands and compounds of Pb, Bi or Po weren't tested."}, "notes": ["Spin–orbit coupling is left out. Where an edge is made of the levels of Hg, other than s levels, it can change that carrier's mass severalfold, and the other values change with the mass.", "Masses are in electron masses, at the polar phonons' energy from each band edge, and α is the Fröhlich coupling. The model leaves out short-range forces, which can trap a carrier whatever its α.", "Here k is in the reciprocal vectors of the cell that is given.", "The remaining notes are on the crystal's structure and ground state.", "The gap in r²SCAN is typically 20 to 30% too narrow, by our tests."], "structure": {"cell": {"a": 12.471, "b": 3.141, "c": 5.713, "beta": 111.36}, "sites": [["Mg", "4c", 0.25, 0.25, 0], ["Hg", "4a", 0, 0, 0], ["O", "8f", 0.1598, 0.2361, 0.5985]], "relaxed_in": "r²SCAN", "starting_structure": "a calculated one from the Alexandria database"}, "values": {"electron_frohlich_coupling": 1.26, "electron_polaron_binding_meV": 73, "electron_polaron_mass_m_e": 0.65, "hole_frohlich_coupling": null, "hole_polaron_binding_meV": null, "hole_polaron_mass_m_e": null, "mean_longitudinal_polar_phonon_meV": 57}, "ground_state": {"method": "r²SCAN", "program": "dft", "energy_above_hull_meV_per_atom": 48, "magnetic_order": "none"}, "notes_on_the_results": {"notes": ["ε∞ is 4.85 and ε₀ is 9.95, and 1/ε∞ − 1/ε₀, as a mean over directions, is 0.106. The longitudinal polar modes that screen most lie between 44 and 84 meV.", "Electrons, at Γ: the conductivity mass is 0.50, and α uses ⟨√m⟩² = 0.55. Summed over the polar modes, α is 1.26, and with a mean phonon of 57 meV the length √(ħ/2mω) is 11.1 Å. The polaron is bound by 72.8 meV, and its mass is 0.65. With the band's anisotropy, the coupling is taken to add to the polaron's mass as α = 1.40 would in a round band. By direction and band, the masses run from about 0.28 to 0.84 or more, so one mass stands for them only roughly.", "Holes, at the zone-boundary point k = (1, 0, 0): the conductivity mass is 1.2, and α uses ⟨√m⟩² = 1.4. Summed over the polar modes, α is 2.02, and with a mean phonon of 57 meV the length √(ħ/2mω) is 6.8 Å. The polaron is bound by 117 meV, and its mass is 2.1. With the band's anisotropy, the coupling is taken to add to the polaron's mass as α = 2.54 would in a round band. By direction and band, the masses run from about 0.57 to 4.0 or more, so one mass stands for them only roughly. None of these numbers for the holes counts as a value, since in r²SCAN another valley at the zone-boundary point k = (0.5, 0.5, 0), or a flat stretch of the band, lies within 0.05 eV of their edge, and the model leaves that out.", "The remaining notes are on the crystal's structure and ground state.", "The crystal lies 48 meV per atom above another structure of this formula, one built by analogy with a form of CaHgO₂, in space group R-3m."]}, "run_times": {"this_property": ["r²SCAN DFPT Γ-point phonons, permittivity and Born charges with their ground state (8 atoms, 160 k-points, further k-points of its own for the field's response): 24 s on 16 vCPUs (AMD EPYC).", "r²SCAN single point with band energies, 5 runs (8 atoms, 80 k-points): from 7 s (bands at 7 k-points) to 12 s (bands at 105 k-points) on 4 vCPUs (AMD EPYC), summing to 45 s.", "Together these used 9.4 vCPU-minutes."]}}